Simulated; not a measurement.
{"formula": "Ba2Cu2VF12", "space_group": "P-1", "property": "magnetic ground state among collinear orders", "method": {"name": "r²SCAN+U (U = 3 eV on Cu and 1 eV on V)", "program": "dft", "known_error": "On oxides and halides with a U in our tests, it told rightly whether a magnet has a net moment or is an antiferromagnet in 158 of 184, missed measured ordered moments by 0.3 μB on average, and gave an order to 10 of 11 that really have none. Its competing phases and elements may have used one too. Put on one zero, their energies agreed within 0.13 meV per atom in nine of ten, but about one magnetic run in fifty ended in another state."}, "notes": ["The moments are spins alone, and a site's is that within a sphere whose radius is about 0.4 of its atom's shortest bond.", "A label such as F3 counts that element's sites, in the structure's order.", "In our tests on five chlorides and bromides, the gap in r²SCAN with a U was up to 1.5 eV too narrow. We have tested no fluoride, whose gap may be several eV too narrow."], "caution": "Some of these results are doubtful; see the notes after them.", "values": {"magnetic_order": "antiferromagnetic", "kind_of_order_is_decided_in_this_method": false, "net_moment_μB_per_formula_unit": 0.0, "site_moments_μB": {"Cu": [0.79, -0.79], "V": [0.77, -0.77], "F3": [0.05, -0.05], "F4": [0.05, -0.05], "F6": [0.05, -0.05]}, "list_of_orders": [{"order": "the ground state's order (spins opposed in none of the Cu–Cu pairs at 3.03 Å, all of the Cu–V pairs at 3.60 Å and none at 5.51 Å)", "energy_meV_per_magnetic_atom": -5.2}, {"order": "spins opposed in all of the Cu–Cu pairs at 3.03 Å, all of the Cu–V pairs at 3.60 Å and all at 5.51 Å", "energy_meV_per_magnetic_atom": -5.0}, {"order": "spins opposed in all of the Cu–Cu pairs at 3.03 Å, all of the Cu–V pairs at 3.60 Å and none at 5.51 Å", "energy_meV_per_magnetic_atom": -5.0}, {"order": "Cu opposed to V (spins opposed in none of the Cu–Cu pairs at 3.03 Å, all of the Cu–V pairs at 3.60 Å and all at 5.51 Å)", "energy_meV_per_magnetic_atom": -4.9}, {"order": "parallel spins", "energy_meV_per_magnetic_atom": 0}]}, "structure": {"cell": {"a": 5.328, "b": 7.045, "c": 7.298, "alpha": 65.52, "beta": 69.27, "gamma": 72.14}, "sites": [["Ba", "2i", 0.2247, 0.2882, 0.2881], ["Cu", "2i", 0.4497, 0.7141, 0.3313], ["V", "1a", 0, 0, 0], ["F", "2i", 0.0325, 0.7409, -0.0044], ["F", "2i", 0.0878, 0.8826, 0.2585], ["F", "2i", 0.2307, 0.4557, 0.5607], ["F", "2i", 0.3254, 0.8474, 0.5323], ["F", "2i", 0.369, 1.0002, 0.8625], ["F", "2i", 0.4639, 0.4122, 0.8679]], "relaxed_in": "r²SCAN+U (U = 3 eV on Cu and 1 eV on V)", "starting_structure": "a calculated one from the Materials Project"}, "ground_state": {"method": "r²SCAN+U", "program": "dft", "energy_above_hull_meV_per_atom": 7}, "notes_on_the_results": {"notes": ["By their coarse meshes of k-points, the list's energies can be several meV off.", "The magnetic order is undecided, since the lowest states are too close to rank with confidence. One of them has a net moment of 1.0 μB per formula unit, and the values are for another. Spins are parallel out to 3.04 Å, and opposed in all of the Cu–V pairs at 3.57 Å and in all at 3.61 Å. The spins form (0 1 −1) layers 0.9 to 1.5 Å apart, three up and three down.", "This is the lowest state found from 18 collinear starts. The list's distances and energies, per Cu or V atom, are from rougher runs with fewer k-points, on the structure relaxed from parallel spins. With the two compared states relaxed and with the full k-points, this state lies 5.9 meV per Cu or V atom below parallel spins. The list leaves out further states, from −4.8 up.", "The electrons with a U may settle in several states, and this is the lowest that a search found in this cell."]}}